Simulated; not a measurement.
{"formula": "BeCN2", "space_group": "I-4m2", "property": "point defect", "of": {"defect": "Mg on Be's site"}, "method": {"name": "r²SCAN supercell at one k-point, searched from several starting structures in PBEsol, relaxed in VASP, given its energies by single points in our DFT code, corrected for its size, and set against HSE06's band edges", "program": "VASP 6.6.1 for the supercells' structures, with our DFT code for their energies, our DFT code for the band edges and the permittivity, and pydefect 0.10.1 for the correction", "known_error": "This sort of defect wasn't checked systematically, but donors' levels deeper than 0.1 eV were 0.4 eV from measured ones on average, and anion vacancies' 0.6 eV; formation energies were 0.5 eV off for Schottky and Frenkel pairs, nearly all in halides, and a like calculation of neutral oxygen vacancies was 0.8 eV off. All those tests but the oxygen vacancies' had VASP's energies for the supercells, and not our DFT code's. The cells weren't relaxed again in our DFT code, which would usually change the energies only slightly."}, "notes": ["Charges from +2 to −2 were calculated, in a supercell of 80 atoms whose images lie 9.5 Å apart. There, at one mean-value k-point, away from Γ, VASP relaxed 14 defect structures with PBEsol, and then, with r²SCAN, the best at each charge that the defect held. A relaxation stops, often at its first step in the second functional, once it is predicted to gain under 4 meV more in the first or 8 meV in the second, and that gain is counted. One that runs out of steps may have up to 50 meV left. The size correction (after Kumagai and Oba) uses a static permittivity of 4.4 to 10.4 by axis.", "An electron that might trap itself beside it wasn't sought. Only the nearest neighbours are listed, so longer bonds may be left out. HSE06 often makes so wide a gap too narrow, by a few tenths of an eV or, in the widest, by over 2 eV, so levels may lie further from one edge or both than is given, and one just inside the true gap may be missed. The edges' error also passes into the formation energies of charged states, and of those with a shallow or localised carrier.", "The remaining notes are on the crystal's structure and ground state.", "The gap in r²SCAN is typically 20 to 30% too narrow, by our tests."], "caution": "Some of these results are doubtful; see the notes after them.", "structure": {"cell": {"a": 2.97, "c": 8.571}, "sites": [["Be", "2a", 0, 0, 0], ["C", "2c", 0, 0.5, 0.25], ["N", "4f", 0, 0.5, 0.1076]], "relaxed_in": "r²SCAN", "starting_structure": "a calculated one from the Alexandria database"}, "values": {"host_band_gap_eV": 5.01, "stable_charges": [0], "transition_levels": [], "formation_energy_with_fermi_level_at_valence_band_top_eV": {"0": 0.66}, "formation_energy_with_fermi_level_in_mid_gap_eV": 0.66, "growth_for_these_energies": {"chemical_potentials_from_elements_at_0_K_eV": {"Mg": -2.83, "Be": -1.97}, "in_equilibrium_with": ["elemental C", "solid Be₃N₂ from the Materials Project", "solid MgCN₂ from the Materials Project"]}}, "ground_state": {"method": "r²SCAN", "program": "our DFT code", "energy_above_hull_meV_per_atom": 57, "magnetic_order": "none"}, "notes_on_the_results": {"notes": ["Aligned by the mean electrostatic potential, HSE06's valence-band top lies 0.53 eV below r²SCAN's, and its conduction-band bottom 0.35 eV above r²SCAN's, whose gap is 4.12 eV with the supercell's settings. Unless it is said below, a deep level stays put while those edges move, so its depth changes by that edge's shift.", "The formation energies and levels are from single points in our DFT code with r²SCAN, at the same k-point, on the structures that VASP relaxed: the perfect cell's and the defect's at a charge of 0. The elements' energies are our DFT code's too, as the chemical potentials are. The structures, the spins and the orbitals that decide which states count are VASP's. So are r²SCAN's own gap and band edges above.", "The defect is neutral at every Fermi level, with no level in the gap.", "At a charge of 0, it has 4 N at 2.05 Å, where Be had 4 N at 1.75 Å.", "By these energies the crystal can't form from N₂ at 1000 K and 1 bar (−1.03 eV for N), so the growth that needs the least of that gas is taken, whether or not it is the best.", "The supercell's shape and volume were held, and the strain around this Mg reaches its images, so the formation energies may be too high or too low.", "The remaining notes are on the crystal's structure and ground state.", "The crystal lies 57 meV per atom above another structure of this formula, one from our own calculations in space group Cmc2_1."]}, "run_times": {"this_property": ["Our DFT code, r²SCAN single point (4 atoms, 243 k-points): 4 s on 4 vCPUs (AMD EPYC).", "Our DFT code, HSE06 single point with band energies (4 atoms, 147 k-points, bands at 4 k-points): 41 s on 16 vCPUs (AMD EPYC).", "Our DFT code, r²SCAN single point with band energies (4 atoms, 512 k-points, bands at 4 k-points): 4 s on 4 vCPUs (AMD EPYC).", "Our DFT code, r²SCAN DFPT Γ-point phonons, permittivity and Born charges with their ground state (4 atoms, 243 k-points, further k-points of its own for the field's response): 11 s on 4 vCPUs (AMD EPYC).", "pydefect, finite-size charge corrections, 12 runs: 3 to 8 s each on 4 vCPUs, summing to 71 s.", "Our DFT code, r²SCAN single point, 2 runs (80 atoms, 1 k-point): 12 s each on 4 vCPUs (Intel Xeon).", "Its runs, timed or not, include those on the perfect crystal, and any on an element, but not those behind its hull of competing phases."]}}